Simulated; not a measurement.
{"formula": "Rb3CePm2Se6", "space_group": "C2/m", "property": "Bader charges", "method": {"name": "r²SCAN+rVV10, with Bader's analysis of the density", "program": "our DFT code", "known_error": "In our tests on ten compounds of lanthanides with 4f in the core, our DFT code's charge on the lanthanide was 0.03 to 0.08 e higher than VASP's, and no other element's differed by more."}, "notes": ["A Bader charge is not an oxidation state: in a salt it's usually smaller, and in an alloy it also counts how the atoms share the space.", "Our own script averages the atoms' charges, and gives any maximum of the density on a bond between two like atoms of a non-metal or metalloid to those atoms.", "The remaining notes are on the crystal's structure and ground state.", "Pm is calculated as trivalent, with its 4f electrons held in the core, so their moment and levels are left out. Its PAW file is pslibrary's, regenerated with an added f projector that was set by agreement with VASP.", "r²SCAN leaves the 4f electron of trivalent Ce at the Fermi level, which can make an insulator a metal. A partly filled 4f shell has several states in r²SCAN, and a calculation can end in one that is up to 0.1 eV per atom above the lowest.", "r²SCAN+rVV10 can choose the wrong magnetic order, or give one to a crystal that really has none."], "caution": "Some of these results are doubtful; see the notes after them.", "values": {"mean_charges_e": null}, "structure": {"cell": {"a": 7.509, "b": 13.005, "c": 8.286, "beta": 107.58}, "sites": [["Rb", "2a", 0, 0, 0], ["Rb", "4g", 0, 0.3339, 0], ["Ce", "2d", 0, 0.5, 0.5], ["Pm", "4h", 0, 0.1667, 0.5], ["Se", "4i", 0.231, 0, 0.7024], ["Se", "8j", 0.2358, 0.3318, 0.7026]], "relaxed_in": "r²SCAN+rVV10", "starting_structure": "a calculated one from the Alexandria database"}, "ground_state": {"method": "r²SCAN+rVV10", "program": "our DFT code", "energy_above_hull_meV_per_atom": 0, "magnetic_order_without_the_4f_moments_of_Pm": "ferromagnetic", "kind_of_order_is_decided_in_this_method": false}, "notes_on_the_results": {"notes": ["A run for this analysis departs from the ground state's: a moment differs by 2.03 μB. So one of the two isn't converged, or they are in different states. For that reason its figures, which follow, don't count as the crystal's values.", "Bader charges, in e, as each element's mean: Rb +0.79, Ce +1.82, Pm +1.89 and Se −1.33.", "The atoms' regions have mean volumes, in Å³, of: Rb 28.7, Ce 21.5, Pm 19.6 and Se 39.8.", "The remaining notes are on the crystal's structure and ground state.", "The magnetic order is undecided, since the lowest states are too close to rank with confidence. The spins lie 7.5 Å or more apart and hardly couple, so they would be paramagnetic at all but the lowest temperatures.", "Beside the open 4f shell of trivalent Ce, the gap in r²SCAN+rVV10 usually opens at the 4f levels, and one of this size was typically a third of HSE06's in our tests."]}, "run_times": {"this_property": ["Our DFT code, r²SCAN+rVV10 single point with Bader charges (12 atoms, 100 k-points, spin-polarised): 57 s on 16 vCPUs (Intel Xeon)."]}}